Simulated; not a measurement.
{"formula": "BaZrS3", "space_group": "Pnma", "property": "point defect", "of": {"defect": "Al on Zr's site"}, "method": {"name": "HSE06 supercell at one k-point, with the atoms held where r²SCAN+rVV10 left them after a search in PBEsol, and corrected for its size", "program": "VASP 6.6.1, with our DFT code for the band gap and the permittivities, and pydefect 0.10.1 for the correction", "known_error": "Only two deep acceptors' levels were checked, which were 0.06 and 0.13 eV deeper than measured."}, "notes": ["Charges from +3 to −1 were calculated, in a supercell of 60 atoms whose images lie 10.0 Å apart. There, at one mean-value k-point, away from Γ, VASP relaxed 22 defect structures with PBEsol, and then, with r²SCAN+rVV10, the best at each charge that the defect held. A relaxation stops, often at its first step in the second functional, once it is predicted to gain under 4 meV more in the first or 8 meV in the second, and that gain is counted. One that runs out of steps may have up to 50 meV left. The size correction (after Kumagai and Oba) uses a static permittivity of 59 to 66 by axis.", "This Al has no valence electron left to give once the defect's charge is −1, so at +3 the further holes are on the host's atoms. Only the nearest neighbours are listed, so longer bonds may be left out.", "The remaining notes are on the crystal's structure and ground state.", "The gap in r²SCAN+rVV10 is typically 20 to 30% too narrow, by our tests."], "structure": {"cell": {"a": 7.098, "b": 9.993, "c": 7.011}, "sites": [["Ba", "4c", 0.0467, 0.25, 0.4902], ["Zr", "4a", 0, 0, 0], ["S", "4c", 0.4951, 0.25, 0.5633], ["S", "8d", 0.2105, 0.533, 0.7105]], "relaxed_in": "r²SCAN+rVV10", "starting_structure": "a calculated one from the Materials Project"}, "values": {"host_band_gap_eV": 1.81, "stable_charges": [3, -1], "further_charges_may_be_stable": true, "transition_levels": [{"charges": "+3/-1", "above_valence_band_eV": 0.87, "below_conduction_band_eV": 0.94}]}, "ground_state": {"method": "r²SCAN+rVV10", "program": "our DFT code", "energy_above_hull_meV_per_atom": 0, "magnetic_order": "none"}, "notes_on_the_results": {"notes": ["VASP then ran HSE06 on five of the defect's structures and on the perfect cell, with the atoms held. Those are the states that were stable in r²SCAN or might become so, and the hybrid hasn't tested any other charge. The valence-band top is the perfect cell's highest level, moved by r²SCAN's step from its k-point to the true top, and the gap of 1.8 eV is HSE06's by our DFT code.", "As the Fermi level rises through the gap, the defect's charge goes from +3 to −1. (+3/−1) lies 0.87 eV above the valence-band top and 0.94 eV below the conduction-band bottom. It takes more than one electron at once (negative U), and there the charge +2 lies 0.93 eV higher by a hydrogen-like estimate, +1 lies 0.03 eV higher and 0 lies 0.59 eV higher.", "Counting from the valence-band top, the study from r²SCAN+rVV10's energies, in the same gap, has (+3/−1) at 0.76 eV.", "At a charge of −1, it has 6 S at 2.44 to 2.50 Å, where Zr had 6 S at 2.54 Å. At a charge of +3, it has 4 S at 2.15 to 2.32 Å, where Zr had 6 S at 2.54 Å (of which 2 S are now 3.19 to 3.24 Å away), and lies 0.9 Å off the site, and one S atom has moved 1.9 Å off its site, and two S have formed a bond of 2.08 Å."]}, "run_times": {"this_property": ["Our DFT code, r²SCAN single point, 2 runs (20 atoms): 14 s (24 k-points) and 29 s (90 k-points) on 4 vCPUs (Intel Xeon 6975P-C).", "Our DFT code, r²SCAN single point with band energies, 4 runs (20 atoms): from 12 s (32 k-points, bands at 4 k-points) to 36 s (24 k-points, bands at 57 k-points) on 4 vCPUs, summing to 1.8 min.", "Our DFT code, HSE06 single point with band energies (20 atoms, 32 k-points, bands at 4 k-points): 2.2 min on 32 vCPUs (AMD EPYC).", "Our DFT code, r²SCAN DFPT Γ-point phonons, permittivity and Born charges with their ground state (20 atoms, 72 k-points, further k-points of its own for the field's response): 2.7 min on 16 vCPUs (AMD EPYC).", "pydefect, finite-size charge corrections, 31 runs: 2 to 7 s each on 4 vCPUs, summing to 97 s.", "Its runs, timed or not, include those on the perfect crystal, and the semilocal search for the defect's structures."]}}